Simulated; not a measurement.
{"formula": "K2AgCuCl4", "space_group": "Imma", "property": "effective masses", "method": {"name": "r²SCAN+rVV10 without spin–orbit coupling or phonons, as the bare bands' conductivity masses, averaged over each edge's carriers at 300 K", "program": "The DFT code and BoltzTraP2 26.3.1", "known_error": "We have no test on bands as narrow as its holes', whose masses depend strongly on the functional, and whose real carriers often hop as small polarons, while in our tests the electrons' masses of 12 semiconductors were 8% off HSE06's."}, "notes": ["A carrier's mass is the harmonic mean over directions.", "The distance to the next band is the least at one k-point, among the states within 0.1 eV of the edge.", "A density-of-states mass gives the effective density of states at 300 K, and can lie under the conductivity mass where a band isn't parabolic.", "Coordinates of k are in the reciprocal axes of the conventional cell.", "The remaining notes are on the crystal's structure and ground state.", "r²SCAN binds monovalent Cu in halides too weakly against divalent Cu and the metal, by 0.3 to 0.5 eV for each Cu atom in our tests against measurement. So it makes the real CuCl, CuBr and CuI unstable, and halides with less Cu too stable.", "r²SCAN+rVV10 puts Cu's and Ag's filled d levels too high, so such a compound's gap is typically 1 to 2 eV too narrow, and can close."], "caution": "The crystal's structure or ground state is in some doubt; see the notes after the results.", "values": {"electron_mass_mₑ": 0.46, "electron_masses_by_direction_mₑ": {"along c": 0.33, "along b": 0.58, "along a": 0.58}, "electron_density_of_states_mass_mₑ": 0.47, "effective_density_of_conduction_states_at_300_K_per_cm3": 8.1e+18, "conduction_bottom_at": "Γ", "distance_to_the_next_conduction_band_eV": 1.64, "hole_mass_mₑ": 27, "hole_masses_by_direction_mₑ": {"along a": 19, "along b": 33, "along c": 36}, "hole_density_of_states_mass_mₑ": 20, "effective_density_of_valence_states_at_300_K_per_cm3": 2.3e+21, "valence_top_at": "zone-boundary point k = (0, 0.5, 0.5)", "distance_to_the_next_valence_band_eV": 0.0}, "structure": {"cell": {"a": 8.903, "b": 8.65, "c": 10.727}, "sites": [["K", "4a", 0, 0, 0], ["K", "4c", 0.25, 0.25, 0.25], ["Ag", "4b", 0, 0, 0.5], ["Cu", "4d", 0.25, 0.25, 0.75], ["Cl", "8h", 0, 0.0134, 0.2738], ["Cl", "8i", 0.2459, 0.25, 0.9524]], "relaxed_in": "r²SCAN+rVV10", "starting_structure": "a calculated one from the Alexandria database"}, "ground_state": {"method": "r²SCAN+rVV10", "program": "dft", "energy_above_hull_meV_per_atom": 81, "magnetic_order": "none"}, "notes_on_the_results": {"notes": ["The valence band comes within 0.02 eV of its top at Γ too.", "The remaining notes are on the crystal's structure and ground state.", "The crystal's relaxation moved far from the starting structure."]}, "run_times": {"this_property": ["r²SCAN+rVV10 single point with band energies, 6 runs (16 atoms, 3×3×3 k-mesh): from 9 s (bands at 27 k-points) to 28 s (bands at 320 k-points) on 16 vCPUs, summing to 1.7 min.", "BoltzTraP2, band interpolation and Boltzmann transport (16 atoms, 10 bands, 371 irreducible k-points): 9 s on 4 vCPUs (AMD EPYC).", "Together these used 28 vCPU-minutes."]}}